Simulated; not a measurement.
{"formula": "CrSbS4", "space_group": "C2/m", "property": "band gap and magnetic moments under pressure", "method": {"name": "r²SCAN+rVV10, from cells of slightly less and more volume with the shape and atoms relaxed, at 0 K", "program": "dft", "known_error": "In our tests of r²SCAN on nine mostly stiff crystals without moments, the gap's dE/d ln V was on average 1.0 eV from the measured one and its dE/dP 7 meV per GPa, though a soft crystal's error per GPa can be many times that, and those tests say nothing of a magnet's slopes."}, "notes": ["Its molecules, chains or layers are only weakly bound to one another, so the modulus, and any slope per GPa, is rough.", "The slopes leave out spin–orbit coupling, which can change them.", "The remaining notes are on the crystal's structure and ground state.", "Without a U, the gap in r²SCAN+rVV10 of a compound with moments on an open d shell can be several times too narrow.", "r²SCAN+rVV10 can choose the wrong magnetic order, or give one to a crystal that really has none."], "caution": "Some of these results are doubtful; see the notes after them.", "values": {"gap_slope_with_pressure_meV_per_GPa": null, "gap_slope_with_log_volume_eV": null, "least_direct_gap_slope_with_log_volume_eV": 2.1, "log_moment_slope_with_log_volume": 0.14, "hydrostatic_bulk_modulus_GPa": 27.9}, "structure": {"cell": {"a": 11.88, "b": 3.547, "c": 6.092, "beta": 99.84}, "sites": [["Cr", "2a", 0, 0, 0], ["Sb", "2d", 0, 0.5, 0.5], ["S", "4i", 0.1228, 0, 0.3585], ["S", "4i", 0.3854, 0, 0.1198]], "relaxed_in": "r²SCAN+rVV10", "starting_structure": "a calculated one from the Alexandria database"}, "ground_state": {"method": "r²SCAN+rVV10", "program": "dft", "energy_above_hull_meV_per_atom": 19, "band_gap_eV": 0.53, "band_gap_with_spin_orbit_eV": 0.53, "magnetic_order": "antiferromagnetic"}, "notes_on_the_results": {"notes": ["With 2% less and more volume (steps of 0.02 in ln V), and the shape and atoms relaxed, in the same magnetic order, the pressure changes by +0.63 and −0.49 GPa, which is a bulk modulus of 27.9 GPa. Each 1% of volume changes a by 0.77%, b by 0.11% and c by 0.09%, and the angles too.", "The r²SCAN+rVV10 gap changes by −72 meV when squeezed and by +63 meV when stretched. Those make no single slope. The squeezed side alone gives a dE/d ln V of 3.60 eV and the stretched side 3.13, and neither counts as a result.", "The least direct gap changes by −46 meV when squeezed and by +38 meV when stretched, so its dE/d ln V is 2.10 eV and its dE/dP is −75.3 meV per GPa.", "The integral of the spin density's size, which is 0.58 μB per atom, changes by −0.30% when squeezed and by +0.27% when stretched, so d ln m/d ln V is 0.14."]}, "run_times": {"this_property": ["r²SCAN+rVV10 relaxation in a fixed cell, 9 runs (12 atoms, 192 k-points, spin-polarised): from 12 s (1 step) to 24 s (4 steps) on 16 vCPUs (AMD EPYC), summing to 2.8 min.", "r²SCAN+rVV10 single point with band energies, 3 runs (12 atoms, 192 k-points, bands at 36 k-points, spin-polarised): 12 to 13 s each on 16 vCPUs (AMD EPYC), summing to 38 s.", "Together these used 55 vCPU-minutes."]}}